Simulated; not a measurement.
{"formula": "AgVO3·H2O", "space_group": "Pnma", "property": "point defect", "of": {"defect": "W on V's site"}, "method": {"name": "r²SCAN+rVV10 supercell at one k-point, searched from several starting structures in PBEsol, relaxed in VASP, given its energies by single points in our DFT code, corrected for its size, and set against HSE06's band edges", "program": "VASP 6.6.1 for the supercells' structures, with our DFT code for their energies, our DFT code for the band edges and the permittivity, and pydefect 0.10.1 for the correction", "known_error": "Twenty donors' levels were 0.15 eV from measured ones on average, but the seven deeper than 0.1 eV were 0.4 off and the worst 1.4; formation energies were 0.5 eV off for Schottky and Frenkel pairs, nearly all in halides, and a like calculation of neutral oxygen vacancies was 0.8 eV off. All those tests but the oxygen vacancies' had VASP's energies for the supercells, and not our DFT code's. The cells weren't relaxed again in our DFT code, which would usually change the energies only slightly. A capture's relaxation and emission peak are more sensitive to that."}, "notes": ["Only the nearest neighbours are listed, so longer bonds may be left out. In such a compound of V, HSE06's gap may be too wide as well as too narrow, and the levels' depths err with it. The edges' error also passes into the formation energies of charged states, and of those with a shallow or localised carrier.", "Spin–orbit coupling is left out, though it is strong in the 5d shell of W, so any level or spin that involves that shell is less sure.", "The remaining notes are on the crystal's structure and ground state.", "r²SCAN+rVV10 puts Cu's and Ag's filled d levels too high, so such a compound's gap is typically 0.8 to 1.5 eV too narrow, and can close."], "caution": "Some of these results are doubtful; see the notes after them.", "structure": {"cell": {"a": 6.565, "b": 3.69, "c": 15.382}, "sites": [["Ag", "4c", 0.0861, 0.25, 0.0941], ["V", "4c", 0.3804, 0.25, 0.9387], ["O", "4c", 0.0842, 0.25, 0.4685], ["O", "4c", 0.1243, 0.25, 0.9453], ["O", "4c", 0.1995, 0.25, 0.2282], ["O", "4c", 0.4513, 0.25, 0.8372], ["H", "8d", 0.1427, 0.0449, 0.2608]], "relaxed_in": "r²SCAN+rVV10", "starting_structure": "a measured one from the Crystallography Open Database"}, "values": {"host_band_gap_eV": 3.33, "stable_charges": [1, 0], "further_charges_may_be_stable": true, "transition_levels": [{"charges": "+1/0", "above_valence_band_eV": 2.44, "below_conduction_band_eV": 0.89}], "formation_energy_with_fermi_level_at_valence_band_top_eV": {"+1": -0.97, "0": 1.48}, "formation_energy_with_fermi_level_in_mid_gap_eV": 0.7, "growth_for_these_energies": {"favours_the_defect": "most", "chemical_potentials_from_elements_at_0_K_eV": {"W": -6.03, "V": -6.12}, "in_equilibrium_with": ["the phases into which the crystal would decompose, in its place", "elemental Ag", "solid AgVO₃ from the Materials Project", "solid WO₃ from the Materials Project"]}, "unpaired_electrons": {"+1": 0, "0": 1}, "capture_of_a_carrier": {"charge_before": 0, "captures": "hole", "zero_phonon_line_eV": 2.44, "relaxation_energy_eV": null, "mean_phonon_energy_meV": null, "huang_rhys_factor": null, "classical_barrier_to_nonradiative_capture_eV": null, "emission_peak_if_radiative_eV": null, "emission_width_at_300_K_eV": null}}, "ground_state": {"method": "r²SCAN+rVV10", "program": "our DFT code", "energy_above_hull_meV_per_atom": 57, "magnetic_order": "none"}, "notes_on_the_results": {"notes": ["Charges from +1 to −1 were calculated, in a supercell of 128 atoms whose images lie 9.9 Å apart. There, at one mean-value k-point, away from Γ, VASP relaxed ten defect structures with PBEsol, and then, with r²SCAN+rVV10, the best at each charge that the defect held. A relaxation stops, often at its first step in the second functional, once it is predicted to gain under 4 meV more in the first or 8 meV in the second, and that gain is counted. One that runs out of steps may have up to 50 meV left. The size correction (after Kumagai and Oba) uses a static permittivity taken as 6.3 to 14.6 by axis. In our DFT code's perturbation theory with r²SCAN a polar vibration is too near zero in frequency to fix the permittivity, and that vibration is taken as real and very soft.", "Aligned by the mean electrostatic potential, HSE06's valence-band top lies 0.73 eV below r²SCAN+rVV10's, and its conduction-band bottom 0.57 eV above r²SCAN+rVV10's, whose gap is 2.04 eV with the supercell's settings. Unless it is said below, a deep level stays put while those edges move, so its depth changes by that edge's shift.", "The formation energies and levels are from single points in our DFT code with r²SCAN+rVV10, at the same k-point, on the structures that VASP relaxed: the perfect cell's and the defect's at charges of +1, 0 and −1. The elements' energies are our DFT code's too, as the chemical potentials are. The structures, the spins, the orbitals that decide which states count and the relaxation that follows a capture are VASP's. So are r²SCAN's own gap and band edges above, and the energy by which the perfect crystal traps a carrier, which therefore compares only roughly with the energies here.", "It isn't clear whether one of its orbitals shifts with a band edge from r²SCAN to HSE06, which leaves its acceptor level (between 2.90 and 3.33 eV above the valence-band top) unsettled.", "At a charge of +1, it has 5 O at 1.74 to 2.01 Å, where V had 5 O at 1.63 to 1.96 Å. At a charge of 0, with one unpaired electron and 67% of the atoms' spin on two V, it has 5 O at 1.75 to 1.99 Å, where V had 5 O at 1.63 to 1.96 Å.", "These energies put the crystal 57 meV per atom above its competing phases of other formulas, so it is taken as level with them, which narrows the chemical potentials' range or fixes them.", "At a charge of 0 the defect can capture a hole from the valence-band top, which frees 2.44 eV. The energy that the atoms then give to phonons is too sensitive to the small forces that were left on the initial structure, so it isn't given, and nor is what follows from it. Any error in HSE06's gap passes into these energies. Transitions within W's own d or f shells weren't calculated. The hole is taken from its band's edge, though by this method it first traps itself in this crystal, by 0.59 eV, which would lower the zero-phonon line by as much.", "Where W has a partly filled d or f shell, its levels are less sure, since r²SCAN misplaces such a shell. At a charge of −1 the extra electrons spread widely from each of the search's usual starting structures that settled in PBEsol, whose conduction band lies too low. So four distorted starting structures were relaxed again at a k-point where that band lies 0.08 eV higher. None gave a settled structure with those electrons localised in the gap. A DX centre isn't ruled out.", "These numbers aren't settled, and are only for information. With the Fermi level at the valence-band top, the formation energy came out at 5.51 eV at a charge of −1.", "H₂ and O₂ are taken as no richer than at 1000 K and 1 bar, and all else is at 0 K. With the Fermi level less than 0.97 eV above the valence-band top its energy is below zero, so it would form until it had pushed the Fermi level back. No growth is in equilibrium with so unstable a crystal. Its own atoms' chemical potentials are on average 0.06 eV higher than those that are used, and one element's may be many times that, which would shift the formation energies, but not the levels.", "The remaining notes are on the crystal's structure and ground state.", "The crystal's relaxation moved far from the starting structure.", "Its volume ends 9% smaller and its cell's a ends 8% shorter than in the measured structure from which it began. The calculation leaves out thermal and zero-point expansion."]}, "run_times": {"this_property": ["Our DFT code, r²SCAN single point (32 atoms, 24 k-points): 12 s on 4 vCPUs (AMD EPYC).", "Our DFT code, r²SCAN single point (32 atoms, 108 k-points): 17 s on 16 vCPUs (AMD EPYC).", "Our DFT code, r²SCAN single point with band energies, 3 runs (32 atoms, 24 k-points): from 10 s (bands at 25 k-points) to 14 s (bands at 36 k-points) on 16 vCPUs (AMD EPYC), summing to 38 s.", "Our DFT code, HSE06 single point with band energies (32 atoms, 24 k-points, bands at 3 k-points): 2.7 min on 16 vCPUs (AMD EPYC).", "Our DFT code, r²SCAN single point with band energies (32 atoms, 64 k-points, bands at 4 k-points): 9 s on 16 vCPUs (AMD EPYC).", "Our DFT code, r²SCAN DFPT Γ-point phonons, permittivity and Born charges with their ground state (32 atoms, 40 k-points, further k-points of its own for the field's response): 76 s on 16 vCPUs (AMD EPYC).", "pydefect, finite-size charge corrections, 12 runs: 2 to 4 s each on 4 vCPUs (AMD EPYC), summing to 36 s.", "Our DFT code, r²SCAN+rVV10 single point, 4 runs (128 atoms, 1 k-point): from 97 s to 3.0 min (charged cell) on 4 vCPUs (Intel Xeon), summing to 9.2 min.", "Our DFT code, r²SCAN+rVV10 single point with band energies (32 atoms, 64 k-points, bands at 4 k-points): 48 s on 4 vCPUs (Intel Xeon).", "Its runs, timed or not, include those on the perfect crystal, and any on an element, but not those behind its hull of competing phases."]}}